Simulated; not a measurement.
{"material": "amorphous Al₀.₉La₀.₁O₁.₅ on GaN", "family": "amorphous insulators on GaN and silicon carbide", "design": {"channel": "GaN", "host": "Al", "guest": "La", "share": 0.1, "nitrogen": 0}, "what": "band alignment of amorphous Al₀.₉La₀.₁O₁.₅ on GaN(0001)", "method": "The line-up is the mean of 10 stacks in r²SCAN, and the insulator's edges are the median of 6 vibrating cells in dielectric-dependent PBE0. All were quenched with the learned potential PET-MAD. The channel's edges are HSE06's, with spin–orbit coupling. The code is our DFT code, but for the channel's lattice and spin–orbit shift and the permittivity, which are VASP's. The interfaces are abrupt, with no interlayer. A stack has a gap if r²SCAN gives it over 0.3 eV at its one k-point. The others are averaged in, and the barriers are unsound if they are the majority. VASP is version 6.6.1, in our patched build r9 for the channel, and our patched build r10 for the permittivity. Stacks and cells of the glass are tested by their structures, with limits of our own, and those that fail are left out of the means. A stack fails if no chain of bonds leads through its insulator, if it holds a molecule of N₂, or if it partly crystallised. A cell of the glass fails for either of the last two reasons, and also counts as partly crystallised if neighbouring cations' bond-order vectors q₆ overlap by over 0.5 on average. One with a bond between two anions is also run in r²SCAN on 2×2×2 k-points, and fails unless it has a gap of at least 0.5 eV there. Any that fail several tests are counted under only one. The method's own check against measurements was made without these tests. PET-MAD gives forces in two ways, as the gradient of its energy and by a quicker direct prediction, which needn't agree with it. The glass alone was quenched with the gradient. The stacks, and the glasses in the method's own check against measurements, were quenched with the direct forces. On average, the middles of the stacks' films are 97% as dense as the glass. The optical permittivity is from r²SCAN in VASP.", "check_against_measurements": {"summary": "Barriers for holes were compared with 18 photoemission values from three groups, mostly of simple oxides on GaN. A change of insulator within one group's values was 0.63 eV off, against 1.03 eV for predicting no change, but among the metal oxides alone it was hardly better than predicting no change. Barriers for electrons failed the same check (1.6 eV off, no better than no change), and oxynitrides, the interface's own dipole and the other properties are unchecked.", "properties": {"barrier for holes": {"bar": "missed, with an error in a change of 0.63 eV, where 0.5 was allowed and predicting no change gives 1.03", "least_change_taken_as_resolved": "0.65 eV"}}, "failed": {"barrier for electrons": "an error in a change of 1.63 eV, against a bar of 0.50 and 1.60 for predicting no change"}}, "known_limit": "Against 12 measured cases on GaN and SiC, ten of this method's conduction edges were within about 0.8 eV, as often high as low. MgO's was about 3 eV too low, and that of an oxide of Al and Ti 1.5 eV too high. So a change in the barrier for electrons between insulators was no better than predicting none.", "caveats": ["By our own rule, a cell is partly crystallised if its cations' strongest Bragg peak is over half a perfect crystal's. Glassy ones have 0.15 to 0.4 of it, and some lie between.", "The hybrid's gaps of these glasses can miss those of real films by about 2 eV either way. Silica's is 9.9 eV against a measured 8.9 (Afanas'ev and Stesmans, 2000), and MgO's barriers on GaN are 2.3 eV for holes and 0.1 for electrons, against a measured 1.2 and 2.8 (Supardan and colleagues, 2019)."], "against_photoemission": "This very pair wasn't compared. In the check's Al₂O₃ on GaN, the insulator's conduction edge over the channel's valence edge is 0.13 eV above the median of 3 series of measurements (whose values span 0.8 eV), and the barrier for holes is within 0.1 eV of the median of 2 series of measurements (whose values span 0.8 eV). This design may miss by another amount.", "percent_of_stacks_with_a_gap": 100.0, "channel_gap_ev": 3.154, "values": {"electron_barrier_ev": 2.6, "hole_barrier_ev": 1.314, "insulator_gap_ev": 7.069, "density_g_cm3": 3.393, "optical_permittivity": 2.827}, "standard_errors_of_sampling": {"electron_barrier_ev": 0.104, "hole_barrier_ev": 0.123, "insulator_gap_ev": 0.139, "density_g_cm3": 0.052, "optical_permittivity": 0.036}, "tests_of_the_structures": {"stacks": {"calculated": 10, "passed": 10}, "cells_of_the_glass": {"calculated": 6, "passed": 6}}, "definitions": "The barrier for holes is the channel's valence edge less the insulator's, and that for electrons is the insulator's conduction edge less the channel's. By our own rule, the glass's valence edge passes over one filled level for every 20 anions, which in oxides usually puts it 0.2 to 0.7 eV under the highest, and with nitrogen can put it further. Its conduction edge passes over up to as many empty levels that are spread over fewer than ten atoms.", "run_times": ["r²SCAN and HSE06 on the channel's crystal in our DFT code (4 atoms): 11 s on 16 vCPUs (Intel Xeon).", "melt and quench of the insulator on the channel with PET-MAD, 10 runs (302 atoms): 1,543 to 2,186 s each on 16 vCPUs (AMD EPYC).", "r²SCAN relaxation of the stack in our DFT code, 10 runs (392 atoms): 462 to 1,140 s each on 16 vCPUs (AMD EPYC, Intel Xeon).", "melt, quench and vibrations of the glass with PET-MAD, on its energy's gradient, 6 runs (120 atoms): 4,517 to 4,738 s each on 4 vCPUs (AMD EPYC).", "r²SCAN relaxation of the glass in our DFT code, 6 runs (120 atoms): 116 to 325 s each on 16 vCPUs (AMD EPYC, Intel Xeon).", "levels of the glass in our DFT code, once with HSE06 and twice with dielectric-dependent PBE0, 6 runs (120 atoms): 191 to 395 s each on 16 vCPUs (AMD EPYC, Intel Xeon)."]}